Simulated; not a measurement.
{"formula": "Cs3RbSc2Br9", "space_group": "P-3m1", "property": "band gap", "method": {"name": "HSE06, without phonons or spin–orbit coupling", "program": "dft", "known_error": "In our tests HSE06 and r²SCAN disagreed on which magnets are half-metals, as on Co₂MnSi and Co₂FeSi, and we have no test of one spin's gap against measurement."}, "notes": ["HSE06 exaggerates a metal's splitting of the spins, and can make a half-metal of one that really has no such gap, or no moments.", "The calculation keeps the crystal's symmetry, so it could miss a gap that needs orbitals or charges to order, or atoms to pair.", "The remaining notes are on the crystal's structure and ground state.", "Without a U, r²SCAN+rVV10 can turn an insulating oxide or halide with moments into a metal.", "r²SCAN+rVV10 can give a metal moments that are too large, or that the real one lacks, and can choose the wrong order."], "caution": "The crystal's structure or ground state is in some doubt; see the notes after the results.", "values": {"band_gap_eV": 0.0, "gap_of_one_spin_eV": 4.93, "sizes_of_the_largest_moments_within_atomic_spheres_μB": {"Sc": 0.34}}, "structure": {"cell": {"a": 7.787, "c": 10.623}, "sites": [["Cs", "1a", 0, 0, 0], ["Cs", "2d", "1/3", "2/3", 0.288], ["Rb", "1b", 0, 0, 0.5], ["Sc", "2d", "1/3", "2/3", 0.8494], ["Br", "3e", 0.5, 0, 0], ["Br", "6i", 0.1714, 0.8286, 0.7129]], "relaxed_in": "r²SCAN+rVV10", "starting_structure": "a calculated one from the Alexandria database"}, "ground_state": {"method": "r²SCAN+rVV10", "program": "dft", "energy_above_hull_meV_per_atom": 51, "band_gap_eV": 0.0, "magnetic_order": "ferromagnetic", "kind_of_order_is_decided_in_this_method": false}, "notes_on_the_results": {"notes": ["The bands touch, cross or nearly do, so any gap is under 0.05 eV.", "The band edges aren't followed once the gap has closed, so how far the bands overlap or have crossed is unknown.", "It is a half-metal in HSE06: the minority spin has a gap of 4.93 eV, with the Fermi level about 4.1 eV above the gap's lower edge.", "In r²SCAN+rVV10 it is a half-metal too.", "The remaining notes are on the crystal's structure and ground state.", "The magnetic order is undecided, since the lowest states are too close to rank with confidence.", "The Sc ions lie on a symmetry axis and, by a rough count from the net moment, may have their d level partly filled, and no run started from a Jahn–Teller distortion that alternates from ion to ion. So r²SCAN+rVV10 could have missed a gap that needs such a distortion, or an order of the orbitals or charges."]}, "run_times": {"this_property": ["HSE06 single point with band energies (15 atoms, 36 k-points, bands at 4 k-points, spin-polarised): 94 s on 16 vCPUs (Intel Xeon)."]}}